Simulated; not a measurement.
{"material": "amorphous SiO₂/largely crystalline HfO₂ with an oxide layer of 50% Nb and 50% Y", "family": "dipole layers between amorphous silica and largely crystalline hafnia", "design": {"dopant": "Nb", "codopant": "Y", "share": 50}, "added_cations_1e14_per_cm2": {"Nb": 3.63, "Y": 3.63}, "method": "Learned potentials made this structure. NEP89 quenched the two films, and PET-MAD relaxed them, and then, with every mass set to 25 u, melted the middle of the stack at 5000 K, held it at 3200 K for 4.5 ps, cooled it to 1400 K in 9 ps and then to 100 K, and relaxed it. r²SCAN at 500 eV (PAW, Γ point, dipole correction) then relaxed it for up to 12 steps, towards 0.12 eV/Å. Atoms tagged 0 stayed where the potentials put them, and those tagged 2 moved as one body. The undoped stacks' and crystalline oxides' values were calculated beforehand in the DFT code, with the same PAW files. A threshold shift is the vacuum step of a blank, which is the same stack with a layer of HfO₂, less this stack's.", "check_against_measurements": "This method missed its check: for six elements, differences between mean shifts were 0.32 V off, where 0.25 was allowed and predicting no change gives 0.44. That supports a large change's direction, and not its size. The other quantities are unchecked. No measured shift was compared for Nb. Measured with Y alone, in other stacks: −0.14 V for 0.1 nm of its oxide, and −0.22 V for 0.7 nm (Zheng et al., IEEE Transactions on Electron Devices, 2022).", "limits": "There is no silicon channel, gate metal or fixed charge, and the layer was put at the interface by hand. The potentials have no explicit long-range electrostatics. PET-MAD's energies favour large dipoles more than r²SCAN's do, so it probably exaggerates differences between layers. The slab's free faces can set its gap. The melt's height is fixed by an assumed volume for each oxide, which the added thickness mostly repeats.", "note": "This is one small glass. Its step scatters from glass to glass by 0.6 to 1.2 V, depending on the layer, so only the mean of many is a prediction. A state's shares are as the DFT code divides it among the atoms, and another division would give other shares.", "zero_of_the_shifts": "The blank only adds HfO₂ to HfO₂, which should shift nothing, yet its vacuum step lies 0.26 ± 0.05 V from that of the stack with no layer, for an unknown cause. So the zero of these shifts is unsure by about that much, and those from the blank were mostly more negative than the measured ones. This layer's mean shift is negative from the blank and positive from the stack with no layer, so the calculation doesn't show which way it moves a threshold.", "threshold_shift_of_all_cells_V": {"mean": -0.158, "standard_error": 0.061, "cells": 126, "mean_from_the_stack_with_no_layer": 0.104}, "r2SCAN": {"vacuum_step_hafnia_less_silica_eV": -2.241, "slab_gap_eV": 3.287, "highest_filled_state_shares": {"O": 0.95, "Si": 0.03, "Hf": 0.0, "Nb": 0.0, "Y": 0.02}, "lowest_empty_state_shares": {"O": 0.32, "Si": 0.0, "Hf": 0.07, "Nb": 0.6, "Y": 0.0}, "threshold_shift_V": 0.581, "largest_force_left_eV_per_angstrom": 0.107, "dopants": {"Nb": {"effective_coordination_number": 4.48, "oxygen_bond_angstrom": 1.907, "share_of_its_oxygens_on_Si": 0.05, "share_of_its_oxygens_on_Hf": 0.68}, "Y": {"effective_coordination_number": 4.95, "oxygen_bond_angstrom": 2.267, "share_of_its_oxygens_on_Si": 0.41, "share_of_its_oxygens_on_Hf": 0.29}}, "Si_O_Si_bridges": 44, "oxygens_on_one_Si": 8, "O_O_bonds": 0}, "structure_from_the_learned_potentials": {"cell_angstrom": [10.5, 10.5, 30.0], "elements": "O O O O O O Si O O O O Si O Si O O O O O O Si Si O O O Si O O Si Si O O Si O O O Si Si O O O Si O Si O Si O O O O O Si Si Si O O Si Si O Si O Si O Si O O O Si O O O Si O Hf Hf O O Hf O Hf Hf O O Hf O O Hf O O O O O Hf Hf Hf O O O O O O Hf O Hf O O O Hf O Hf O Hf Hf Hf O O Hf O O O O O O Hf O O O O O O O O Hf O O O Hf Hf O O Hf Hf O O Nb Nb Y O Y O Nb O O Y O O Y O O O O O O O O O O Nb", "tags": "011100101001001010101011100101000010110010110100011001110010010011011101122211221122222221111111222122221222111221111121211112221121122121222111111111111111111111111111", "positions_angstrom": [[5.513, 0.102, 5.788], [9.86, 0.556, 10.08], [10.331, 6.342, 12.386], [6.256, 6.93, 10.558], [1.048, 9.253, 6.551], [4.401, 6.578, 8.676], [4.329, 3.561, 9.93], [0.268, 1.223, 5.747], [0.297, 3.16, 13.888], [9.171, 1.807, 7.733], [7.974, 6.078, 5.618], [3.538, 0.295, 13.709], [6.774, 4.021, 6.597], [9.333, 6.546, 8.36], [4.512, 2.119, 10.65], [2.059, 8.61, 8.865], [10.062, 8.872, 11.453], [5.366, 3.629, 8.678], [9.364, 6.752, 9.97], [2.837, 3.448, 9.238], [5.155, 7.654, 9.628], [8.251, 4.642, 6.397], [4.401, 4.678, 11.06], [8.082, 7.595, 12.242], [7.1, 2.539, 14.911], [6.03, 10.327, 8.802], [4.247, 4.987, 6.634], [6.245, 0.222, 10.385], [10.263, 1.562, 8.885], [2.47, 8.621, 10.432], [8.074, 7.434, 7.806], [4.642, 2.486, 6.379], [9.298, 1.867, 6.113], [9.106, 3.44, 5.675], [0.058, 0.806, 12.542], [2.879, 0.58, 6.287], [5.331, 1.05, 11.473], [1.377, 5.994, 11.929], [4.71, 0.629, 8.261], [7.489, 8.835, 5.692], [1.794, 10.002, 10.997], [4.408, 0.924, 6.671], [1.975, 7.39, 11.364], [1.036, 2.048, 12.943], [7.22, 0.104, 7.748], [5.628, 2.298, 14.206], [5.75, 8.758, 8.565], [9.016, 5.047, 7.786], [2.831, 7.26, 6.731], [1.651, 2.673, 11.575], [2.345, 1.379, 13.661], [1.318, 0.357, 6.667], [1.547, 7.996, 7.458], [1.526, 3.534, 10.202], [3.698, 2.28, 18.763], [1.254, 5.058, 10.624], [7.268, 7.373, 6.372], [4.265, 6.544, 7.054], [5.514, 7.214, 13.066], [5.257, 3.793, 7.066], [1.049, 0.831, 8.204], [6.724, 6.742, 12.141], [5.643, 7.14, 6.412], [7.098, 10.354, 6.136], [4.657, 0.995, 14.791], [4.079, 8.509, 10.506], [0.276, 7.023, 7.74], [0.205, 10.317, 11.258], [4.322, 0.084, 12.321], [0.207, 3.004, 9.442], [8.124, 0.929, 5.475], [9.46, 7.392, 11.462], [5.644, 2.033, 20.519], [0.415, 1.914, 24.095], [0.416, 7.169, 24.093], [5.668, 3.067, 24.516], [4.612, 3.546, 14.32], [2.344, 8.797, 18.967], [9.169, 8.318, 24.518], [9.166, 9.754, 22.989], [0.418, 1.032, 20.424], [4.199, 10.251, 18.867], [2.161, 8.316, 24.519], [7.415, 7.17, 24.098], [7.415, 0.665, 22.508], [3.915, 0.664, 22.506], [2.166, 4.503, 22.996], [5.666, 8.318, 24.525], [9.166, 5.876, 24.466], [1.984, 4.372, 17.521], [5.733, 4.746, 20.865], [9.083, 7.376, 20.588], [3.848, 0.967, 20.469], [0.35, 6.406, 20.392], [9.049, 8.812, 19.011], [9.206, 2.13, 20.669], [7.419, 3.391, 22.702], [3.916, 5.916, 22.511], [0.419, 5.907, 22.513], [4.071, 7.647, 18.827], [0.417, 3.382, 22.704], [3.915, 7.167, 24.097], [5.663, 0.627, 24.463], [2.165, 9.752, 22.988], [0.659, 5.912, 15.667], [0.416, 8.631, 22.695], [2.168, 5.874, 24.468], [5.667, 4.507, 22.992], [0.608, 2.628, 18.98], [5.715, 3.408, 19.062], [5.695, 7.323, 20.722], [5.665, 9.755, 22.994], [9.169, 4.505, 22.995], [7.488, 0.89, 20.41], [7.33, 7.604, 18.842], [9.209, 4.828, 20.836], [3.863, 0.902, 17.061], [2.143, 10.046, 20.708], [2.164, 3.064, 24.524], [9.457, 2.755, 17.168], [3.916, 3.39, 22.707], [8.464, 5.344, 15.749], [1.99, 4.798, 20.638], [4.012, 6.221, 20.39], [2.158, 8.122, 16.951], [9.165, 0.624, 24.462], [3.917, 8.638, 22.708], [0.415, 0.657, 22.51], [3.699, 6.34, 15.276], [5.769, 10.005, 20.875], [7.415, 5.917, 22.514], [2.203, 2.107, 20.744], [7.399, 6.14, 20.378], [9.166, 3.066, 24.521], [5.664, 5.876, 24.466], [4.105, 4.75, 18.986], [7.416, 1.921, 24.091], [9.137, 3.573, 19.141], [7.415, 8.638, 22.707], [2.164, 0.622, 24.46], [3.915, 1.917, 24.092], [5.728, 8.783, 19.242], [1.976, 0.127, 17.87], [9.104, 10.033, 20.83], [2.352, 3.647, 19.125], [3.476, 8.132, 15.733], [7.728, 1.403, 16.828], [3.029, 9.379, 14.313], [4.464, 5.357, 13.079], [4.656, 9.373, 16.549], [0.462, 1.311, 17.126], [7.54, 2.288, 18.858], [6.115, 1.832, 12.692], [8.507, 4.163, 14.005], [7.352, 4.736, 18.859], [0.458, 8.099, 19.132], [2.118, 4.347, 15.283], [9.318, 7.966, 17.067], [9.827, 0.511, 16.007], [7.341, 10.174, 18.69], [5.566, 2.011, 17.256], [10.15, 5.45, 18.552], [2.255, 7.271, 20.531], [2.218, 5.353, 13.145], [2.16, 2.013, 16.308], [7.1, 5.198, 12.67], [10.097, 0.256, 18.65], [9.752, 6.205, 16.77]]}, "structure_after_r2SCAN": {"cell_angstrom": [10.5, 10.5, 30.0], "elements": "O O O O O O Si O O O O Si O Si O O O O O O Si Si O O O Si O O Si Si O O Si O O O Si Si O O O Si O Si O Si O O O O O Si Si Si O O Si Si O Si O Si O Si O O O Si O O O Si O Hf Hf O O Hf O Hf Hf O O Hf O O Hf O O O O O Hf Hf Hf O O O O O O Hf O Hf O O O Hf O Hf O Hf Hf Hf O O Hf O O O O O O Hf O O O O O O O O Hf O O O Hf Hf O O Hf Hf O O Nb Nb Y O Y O Nb O O Y O O Y O O O O O O O O O O Nb", "tags": "011100101001001010101011100101000010110010110100011001110010010011011101122211221122222221111111222122221222111221111121211112221121122121222111111111111111111111111111", "positions_angstrom": [[5.513, 0.102, 5.788], [9.864, 0.581, 10.098], [10.346, 6.317, 12.348], [6.277, 6.957, 10.544], [1.048, 9.253, 6.551], [4.401, 6.578, 8.676], [4.323, 3.56, 9.91], [0.268, 1.223, 5.747], [0.34, 3.119, 13.824], [9.171, 1.807, 7.733], [7.974, 6.078, 5.618], [3.562, 0.285, 13.561], [6.774, 4.021, 6.597], [9.333, 6.546, 8.36], [4.483, 2.112, 10.619], [2.059, 8.61, 8.865], [10.078, 8.852, 11.4], [5.366, 3.629, 8.678], [9.341, 6.724, 9.969], [2.837, 3.448, 9.238], [5.158, 7.655, 9.618], [8.251, 4.642, 6.397], [4.42, 4.689, 11.015], [8.105, 7.61, 12.246], [7.156, 2.514, 14.77], [6.03, 10.327, 8.802], [4.247, 4.987, 6.634], [6.308, 0.253, 10.353], [10.263, 1.562, 8.885], [2.483, 8.625, 10.421], [8.074, 7.434, 7.806], [4.642, 2.486, 6.379], [9.298, 1.867, 6.113], [9.106, 3.44, 5.675], [0.076, 0.751, 12.548], [2.879, 0.58, 6.287], [5.356, 1.064, 11.4], [1.391, 5.985, 11.86], [4.71, 0.629, 8.261], [7.489, 8.835, 5.692], [1.812, 10.009, 10.99], [4.408, 0.924, 6.671], [1.984, 7.402, 11.36], [1.047, 2.018, 12.855], [7.22, 0.104, 7.748], [5.664, 2.286, 14.115], [5.75, 8.758, 8.565], [9.016, 5.047, 7.786], [2.831, 7.26, 6.731], [1.576, 2.674, 11.485], [2.424, 1.419, 13.494], [1.318, 0.357, 6.667], [1.547, 7.996, 7.458], [1.498, 3.559, 10.132], [3.789, 2.152, 18.476], [1.242, 5.091, 10.53], [7.268, 7.373, 6.372], [4.265, 6.544, 7.054], [5.529, 7.239, 13.046], [5.257, 3.793, 7.066], [1.049, 0.831, 8.204], [6.74, 6.775, 12.119], [5.643, 7.14, 6.412], [7.098, 10.354, 6.136], [4.698, 0.957, 14.643], [4.087, 8.506, 10.501], [0.276, 7.023, 7.74], [0.219, 10.299, 11.238], [4.383, 0.049, 12.211], [0.182, 3.036, 9.374], [8.124, 0.929, 5.475], [9.469, 7.379, 11.447], [5.747, 1.906, 20.198], [0.529, 1.791, 23.774], [0.53, 7.046, 23.772], [5.782, 2.944, 24.196], [4.642, 3.517, 14.258], [2.453, 8.662, 18.675], [9.283, 8.196, 24.197], [9.28, 9.631, 22.668], [0.52, 0.898, 20.108], [4.29, 10.109, 18.592], [2.274, 8.193, 24.198], [7.529, 7.047, 23.777], [7.529, 0.542, 22.188], [4.029, 0.542, 22.186], [2.28, 4.38, 22.676], [5.78, 8.195, 24.205], [9.28, 5.753, 24.146], [2.023, 4.311, 17.276], [5.843, 4.632, 20.55], [9.182, 7.26, 20.293], [3.941, 0.848, 20.162], [0.444, 6.299, 20.088], [9.155, 8.694, 18.71], [9.321, 2.009, 20.359], [7.533, 3.268, 22.381], [4.029, 5.793, 22.19], [0.533, 5.784, 22.193], [4.183, 7.505, 18.516], [0.531, 3.259, 22.383], [4.029, 7.044, 23.777], [5.777, 0.504, 24.142], [2.278, 9.629, 22.667], [0.676, 5.819, 15.388], [0.529, 8.508, 22.374], [2.282, 5.751, 24.147], [5.781, 4.384, 22.671], [0.71, 2.487, 18.666], [5.825, 3.264, 18.729], [5.806, 7.202, 20.404], [5.779, 9.632, 22.673], [9.283, 4.382, 22.674], [7.593, 0.766, 20.096], [7.444, 7.466, 18.526], [9.323, 4.708, 20.524], [3.947, 0.781, 16.809], [2.25, 9.924, 20.415], [2.278, 2.941, 24.204], [9.549, 2.652, 16.866], [4.03, 3.267, 22.386], [8.457, 5.317, 15.572], [2.089, 4.67, 20.342], [4.13, 6.093, 20.07], [2.233, 8.028, 16.682], [9.278, 0.501, 24.141], [4.03, 8.515, 22.388], [0.529, 0.534, 22.189], [3.757, 6.242, 15.1], [5.894, 9.873, 20.557], [7.528, 5.794, 22.193], [2.297, 1.99, 20.448], [7.508, 6.013, 20.06], [9.28, 2.943, 24.201], [5.778, 5.753, 24.145], [4.205, 4.6, 18.689], [7.53, 1.798, 23.77], [9.242, 3.45, 18.831], [7.529, 8.515, 22.386], [2.278, 0.499, 24.139], [4.028, 1.794, 23.772], [5.836, 8.649, 18.916], [2.066, 0.025, 17.631], [9.22, 9.919, 20.522], [2.445, 3.524, 18.835], [3.56, 8.045, 15.473], [7.862, 1.247, 16.543], [3.017, 9.395, 14.17], [4.519, 5.346, 13.023], [4.763, 9.241, 16.293], [0.561, 1.203, 16.844], [7.657, 2.16, 18.56], [6.139, 1.861, 12.597], [8.553, 4.134, 13.848], [7.456, 4.601, 18.554], [0.562, 7.997, 18.855], [2.147, 4.226, 15.056], [9.432, 7.944, 16.768], [9.949, 0.419, 15.693], [7.442, 10.052, 18.375], [5.671, 1.865, 17.01], [10.221, 5.365, 18.252], [2.373, 7.142, 20.224], [2.254, 5.289, 13.019], [2.254, 1.913, 16.086], [7.102, 5.22, 12.613], [10.163, 0.138, 18.334], [9.807, 6.165, 16.505]]}, "run_times": ["melt and quench of 2 cells with the learned potential PET-MAD, 64 runs (168 atoms): 2,430 to 6,181 s each on 4 vCPUs (AMD EPYC, Intel Xeon).", "r²SCAN relaxation, 128 runs (168 atoms): 105 to 1,023 s each on 16 vCPUs (AMD EPYC, Intel Xeon).", "HSE06 single point, 4 runs (168 atoms): 433 to 1,474 s each on 16 vCPUs (AMD EPYC, Intel Xeon)."]}